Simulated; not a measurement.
{"formula": "BaCrS2", "space_group": "P4/nmm", "property": "Bader charges", "method": {"name": "r²SCAN, with Bader's analysis of the density", "program": "our DFT code", "known_error": "In our tests on over 100 crystals, our DFT code's and VASP's mean charges of an element differed by 0.01 e in the median, and by about 0.3 e at most, in perchlorates, where our DFT code's match a calculation with all the electrons."}, "notes": ["Sites are numbered by element in the order of the structure's list, and are given only where an element's atoms differ by 0.05 e or more.", "A Bader charge is not an oxidation state: in a salt it's usually smaller, and in an alloy it also counts how the atoms share the space.", "Our own script averages the atoms' charges, and gives any maximum of the density on a bond between two like atoms of a non-metal or metalloid to those atoms.", "Electrons between the atoms, as in an electride, count as an atom's unless the density has a maximum there.", "The remaining notes are on the crystal's structure and ground state.", "r²SCAN can give a metal moments that are too large, or that the real one lacks, and can choose the wrong order.", "r²SCAN puts the magnetic metals Cr, Fe and Co too low in energy beside many of their compounds, so this crystal's energy above the hull may be too high."], "caution": "The crystal's structure or ground state is in some doubt; see the notes after the results.", "values": {"mean_charges_e": {"Ba": 1.49, "Cr": 1.13, "S": -1.31}, "charges_of_unlike_sites_e": {"S1": -1.22, "S2": -1.4}, "mean_basin_volumes_Å3": {"Ba": 27.0, "Cr": 12.0, "S": 29.2}}, "structure": {"origin_choice": 2, "cell": {"a": 4.615, "c": 9.147}, "sites": [["Ba", "2c", 0.25, 0.25, 0.3114], ["Cr", "2c", 0.25, 0.25, 0.9158], ["S", "2a", 0.75, 0.25, 0], ["S", "2c", 0.25, 0.25, 0.6512]], "relaxed_in": "r²SCAN", "starting_structure": "a measured one from the Crystallography Open Database"}, "ground_state": {"method": "r²SCAN", "program": "our DFT code", "energy_above_hull_meV_per_atom": 14, "magnetic_order": "antiferromagnetic", "kind_of_order_is_decided_in_this_method": false}, "notes_on_the_results": {"notes": ["The remaining notes are on the crystal's structure and ground state.", "The crystal's relaxation began in space group Pmmn with 8 atoms in the primitive cell, and ended within 0.03 Å of the higher symmetry of space group P4/nmm.", "The magnetic order is undecided, since the lowest states are too close to rank with confidence.", "The ground state's bands, in r²SCAN, touch or overlap only slightly, and that functional can close a real gap."]}, "run_times": {"this_property": ["Our DFT code, r²SCAN single point with Bader charges (16 atoms, 224 k-points, spin-polarised): 49 s on 16 vCPUs (AMD EPYC)."]}}